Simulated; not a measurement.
{"formula": "LaTi2Co2", "space_group": "I4/mmm", "property": "plasma frequency and Fermi velocity", "method": {"name": "r²SCAN", "program": "The DFT code and BoltzTraP2 26.3.1", "known_error": "In our tests on 28 metals, its plasma frequencies missed the measured ones by 13% in the median and were mostly too high, most of all in the magnets Fe and FeSn, at 1.7 and 2.6 times the measured."}, "notes": ["BoltzTraP2 interpolated the bands from 525 irreducible k-points. The sums over the Fermi surface are at 300 K, without spin–orbit coupling. The plasma frequency is Drude's, unscreened. All electrons are taken to have one mean free path λ, which isn't calculated. Correlations that make electrons heavier are left out.", "The remaining notes are on the crystal's structure and ground state.", "r²SCAN puts the magnetic metals Cr, Fe and Co too low in energy beside many of their compounds, so one that has been made can seem unstable, most of all where that element is among its competing phases."], "structure": {"cell": {"a": 4.191, "c": 10.03}, "sites": [["La", "2a", 0, 0, 0], ["Ti", "4d", 0, 0.5, 0.25], ["Co", "4e", 0, 0, 0.379]], "relaxed_in": "r²SCAN", "starting_structure": "a calculated one from the Alexandria database"}, "values": {"plasma_frequency_eV": 3.63, "rms_fermi_velocity_1e5_m_per_s": 3.27, "resistivity_times_mean_free_path_1e-16_ohm_m2": 12.9, "lowest_plasma_frequency_eV": 2.9, "highest_plasma_frequency_eV": 3.94, "resistivity_times_mean_free_path_along_best_axis_1e-16_ohm_m2": 11.4, "resistivity_times_mean_free_path_along_worst_axis_1e-16_ohm_m2": 17.8}, "ground_state": {"method": "r²SCAN", "program": "dft", "energy_above_hull_meV_per_atom": 238, "magnetic_order": "none"}, "notes_on_the_results": {"notes": ["The plasma frequency is 3.94 eV in the ab plane and 2.90 along c, with a root mean square of 3.63. On their own k-mesh, these sums have 0.83 states per eV and atom at the Fermi level.", "The resistivity times λ is 11.4 × 10⁻¹⁶ Ω m² in the ab plane and 17.8 along c, with a harmonic mean of 12.9."]}, "run_times": {"this_property": ["r²SCAN single point with band energies, 4 runs (5 atoms, 512 k-points): from 12 s (bands at 89 k-points) to 22 s (bands at 320 k-points) on 4 vCPUs (AMD EPYC), summing to 68 s.", "r²SCAN single point with band energies (5 atoms, 512 k-points, bands at 525 k-points): 7 s on 16 vCPUs (AMD EPYC).", "BoltzTraP2, band interpolation and Boltzmann transport, 3 runs (5 atoms, 5 bands): from 4 s (89 irreducible k-points) to 5 s (525 irreducible k-points) on 4 vCPUs (Intel Xeon), summing to 13 s.", "Together these used 7.3 vCPU-minutes."]}}